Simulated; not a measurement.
{"material": "amorphous Si₄₆Al₃₁Mg₂₃ oxide", "nominal_atomic_percent": {"Al": 11.85, "Mg": 8.8, "O": 61.76, "Si": 17.59}, "how_its_cells_were_made": "The learned potential PET-MAD-S 1.6 cooled 6 melts of about 102 atoms (starting temperature 3800 to 4300 K) at 83 to 95 K/ps, with its pressure corrected to DFT's, to 45% of their starting temperature, and then to 300 K in a few ps. VASP, in r²SCAN+rVV10 without spin, then relaxed each glass's atoms and volume at 0 K. Springs kept the hot anions from pairing. So fast a quench leaves more disorder than a real glass has, and the composition may really crystallise or unmix.", "cell": "Number 2 of 6. One cell's values scatter about the glass's.", "atoms_in_the_cell": {"Al": 12, "Mg": 9, "O": 63, "Si": 18}, "structure": {"method": "A learned potential's quench, last relaxed in r²SCAN+rVV10 by our DFT code.", "cubic_cell_side_angstrom": 10.989, "positions_angstrom": {"Al": [[7.78, 1.64, 10.98], [10.98, 3.78, 8.08], [3.33, 4.3, 1.28], [1.01, 7.59, 9.48], [8.5, 9.84, 7.1], [10.54, 5.44, 5.26], [6.23, 6.1, 8.11], [0.01, 8.12, 6.79], [5.76, 4.12, 2.97], [8.27, 6.08, 3.23], [8.1, 3.58, 8.34], [5.9, 9.98, 0.67]], "Mg": [[0.72, 5.53, 1.11], [8.53, 2.74, 3.2], [10.26, 0.19, 5.38], [3.28, 2.94, 7.86], [1.91, 5.71, 6.7], [5.42, 1.02, 4.28], [2.98, 9.95, 0.62], [5.67, 3.16, 9.62], [7.48, 6.96, 5.79]], "O": [[8.95, 6.06, 4.89], [7.52, 4.49, 2.98], [6.09, 2.28, 0.38], [8.14, 3.18, 6.67], [2.55, 1.63, 6.62], [1.95, 4.53, 2.4], [1.35, 8.75, 7.72], [1.9, 2.82, 4.36], [9.51, 4.76, 8.6], [4.77, 1.72, 8.48], [5.65, 10.03, 8.48], [0.27, 2.41, 2.37], [0.29, 4.47, 6.54], [3.2, 10.59, 8.26], [7.02, 7.31, 3.85], [0.53, 6.86, 5.75], [7.12, 1.86, 4.57], [2.08, 6.33, 8.76], [4.02, 4.26, 9.31], [7.93, 6.71, 7.74], [3.33, 6.47, 5.29], [10.48, 7.24, 8.36], [7.13, 8.97, 6.39], [9.3, 0.38, 10.13], [10.26, 2.24, 8.39], [3.49, 4.49, 6.69], [1.81, 9.15, 10.09], [5.24, 0.15, 6.35], [9.96, 9.36, 6.19], [1.59, 3.82, 8.84], [4.68, 0.2, 1.27], [4.55, 9.2, 10.7], [2.41, 5.26, 0.09], [5.3, 2.32, 2.81], [6.7, 4.58, 8.72], [10.52, 4.21, 0.53], [0.65, 0.12, 8.74], [4.48, 7.97, 3.46], [5.03, 4.43, 4.5], [2.35, 8.95, 4.64], [6.01, 9.88, 4.28], [7.32, 10.93, 0.19], [4.86, 4.88, 1.73], [0.17, 7.13, 0.05], [9.61, 1.93, 4.75], [7.66, 2.36, 9.44], [8.73, 6.63, 10.29], [6.43, 8.94, 1.9], [8.93, 2.19, 1.26], [1.1, 0.25, 4.68], [8.7, 9.48, 8.73], [0.27, 1.76, 10.82], [10.83, 4.56, 3.79], [5.75, 6.04, 6.41], [9.27, 6.77, 1.93], [9.31, 9.0, 0.33], [4.53, 8.62, 6.04], [2.05, 10.11, 2.26], [3.48, 2.58, 0.87], [8.48, 0.49, 6.5], [3.38, 0.52, 4.24], [5.27, 7.32, 8.84], [6.94, 8.83, 10.33]], "Si": [[4.67, 0.23, 7.94], [10.59, 1.11, 9.49], [9.56, 7.41, 0.48], [10.5, 2.68, 0.94], [2.6, 4.94, 9.51], [6.03, 8.47, 3.31], [8.37, 9.88, 10.27], [2.23, 10.34, 3.78], [9.14, 6.36, 8.76], [1.79, 9.99, 8.67], [5.56, 8.73, 9.49], [0.99, 3.56, 3.26], [3.63, 7.98, 4.84], [2.24, 1.46, 5.11], [4.48, 5.27, 5.71], [4.84, 1.84, 1.31], [5.76, 9.65, 5.89], [8.27, 1.91, 5.71]]}}, "density": {"method": "The volume that VASP's r²SCAN+rVV10 gave after the learned potential's quench.", "known_error": "It was 4% from the measured density (root mean square) in 45 oxide glasses and dense films.", "g_per_cm3": 2.57}, "thermal_conductivity": {"method": "Calculated by the harmonic theory of Allen and Feldman, in r²SCAN+rVV10 without spin, by our plane-wave PAW DFT code. That relaxed the cell's atoms again at its volume, to 0.003 eV/Å, and found its force constants by perturbation theory, at 500 eV and Γ. They were interpolated to 4×4×4 wavevectors, with the long-ranged forces of the Born charges. A mode's diffusivity sums its couplings to the others by the heat flux, and we gave that sum's delta function a Gaussian's standard deviation of 1.4 meV, which is four spacings of the lower half of the modes. The modes have Bose–Einstein statistics, and the structure is frozen at every temperature. Anharmonicity, the long free paths of sound waves, any electrons' heat and a film's interfaces are left out.", "known_error": "It usually reads low, and it failed its check on films. For about 55 bulk oxide glasses at room temperature, it gave a median 0.8 of the measured value, and 0.65 to 1.1 for eight in ten. About a quarter of those were measured as diffusivities, which we multiplied by our own heat capacities. For 19 oxide and nitride films the median was 0.8 too, but that range was 0.5 to 1.6, and it predicted the changes between one laboratory's films no better than assuming none. In–Zn and In–Ga–Zn oxides read 0.45 to 0.75, and no oxide of Hf or Zr could be checked. Other temperatures are nearly unchecked, and the cold values can be much lower still, as Si₃N₄'s was at 100 K.", "at_300_k_w_per_m_k": 1.03, "along_x_y_and_z_at_300_k_w_per_m_k": [1.06, 1.02, 1.0], "by_temperature_w_per_m_k": {"100 K": 0.479, "150 K": 0.692, "200 K": 0.842, "250 K": 0.949, "300 K": 1.03, "400 K": 1.13, "500 K": 1.19, "600 K": 1.23}}, "dielectric_response": {"method": "Perturbation theory in r²SCAN+rVV10 by our DFT code, on a shifted 2×2×2 mesh, with the ions' part from the harmonic modes at Γ. One soft mode can dominate that part in a cell.", "known_error": "These weren't themselves checked against measurements. In 356 oxide cells both constants were a median 2% above those of a method in VASP, whose static constant erred by about 25% against measured oxides. That one was 1.6 to 1.8 times too high for five of nine films with much La or Zr, and only 0.4 to 0.6 of the four highest measured constants, those of Nb₂O₅, SrTa₂O₆, LaLuO₃ and a bismuth borate.", "electronic_dielectric_constant": 2.41, "static_dielectric_constant": 5.59, "mean_born_charges_e": {"Al": 2.65, "Mg": 2.02, "O": -1.67, "Si": 3.08}}, "run_times": ["r²SCAN+rVV10 relaxation, perturbation theory with a field and Allen–Feldman sums in our DFT code (102 atoms): 374 s on 16 vCPUs (AMD EPYC)."]}